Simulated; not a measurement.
{"formula": "FeV(PO4)2", "space_group": "P1", "property": "Bader charges", "method": {"name": "r²SCAN+U (U = 2.5 eV on Fe and 1 eV on V), with Bader's analysis of the density", "program": "our DFT code", "known_error": "In our tests on over 100 crystals, our DFT code's and VASP's mean charges of an element differed by 0.01 e in the median, and by about 0.3 e at most, in perchlorates, where our DFT code's match a calculation with all the electrons."}, "notes": ["A Bader charge is not an oxidation state: in a salt it's usually smaller, and in an alloy it also counts how the atoms share the space.", "Our own script averages the atoms' charges, and gives any maximum of the density on a bond between two like atoms of a non-metal or metalloid to those atoms.", "The remaining notes are on the crystal's structure and ground state.", "In our tests on oxides, the gap in r²SCAN with a U missed measured ones by 0.5 eV on average, and was about as often too wide as too narrow.", "r²SCAN+U can choose the wrong magnetic order, or give one to a crystal that really has none.", "With a U, an order of the d orbitals can distort a crystal far more than it really does."], "caution": "The crystal's structure or ground state is in some doubt; see the notes after the results.", "values": {"mean_charges_e": {"Fe": 2.04, "V": 2.07, "P": 3.9, "O": -1.49}, "mean_basin_volumes_Å3": {"Fe": 7.6, "V": 8.6, "P": 2.8, "O": 14.9}}, "structure": {"cell": {"a": 8.284, "b": 8.341, "c": 8.39, "alpha": 61.6, "beta": 61.85, "gamma": 62.15}, "sites": [["Fe", "1a", 0, 0, 0], ["Fe", "1a", 0.2112, 0.2074, 0.2045], ["Fe", "1a", 0.5014, 0.4997, 0.5003], ["V", "1a", 0.3551, 0.3528, 0.3527], ["V", "1a", 0.7121, 0.7125, 0.7107], ["V", "1a", 0.856, 0.8554, 0.852], ["P", "1a", 0.1066, 0.8032, 0.3981], ["P", "1a", 0.3066, 0.6035, 0.8985], ["P", "1a", 0.4039, 0.1057, 0.8053], ["P", "1a", 0.606, 0.9021, 0.306], ["P", "1a", 0.8073, 0.3998, 0.1029], ["P", "1a", 0.9028, 0.3072, 0.6022], ["O", "1a", 0.032, 0.8451, 0.2447], ["O", "1a", 0.102, 0.758, 0.9129], ["O", "1a", 0.1082, 0.2928, 0.448], ["O", "1a", 0.1802, 0.9597, 0.3537], ["O", "1a", 0.2496, 0.0279, 0.8511], ["O", "1a", 0.2604, 0.6004, 0.4138], ["O", "1a", 0.2933, 0.4495, 0.1], ["O", "1a", 0.3474, 0.5317, 0.7443], ["O", "1a", 0.3628, 0.178, 0.959], ["O", "1a", 0.4179, 0.2588, 0.6036], ["O", "1a", 0.4515, 0.1057, 0.29], ["O", "1a", 0.4618, 0.6806, 0.8532], ["O", "1a", 0.5311, 0.747, 0.3485], ["O", "1a", 0.6033, 0.4131, 0.2567], ["O", "1a", 0.6093, 0.9518, 0.7912], ["O", "1a", 0.6766, 0.8603, 0.4622], ["O", "1a", 0.7499, 0.3467, 0.5266], ["O", "1a", 0.76, 0.9174, 0.1035], ["O", "1a", 0.793, 0.6038, 0.9477], ["O", "1a", 0.851, 0.2466, 0.0281], ["O", "1a", 0.8578, 0.4614, 0.6749], ["O", "1a", 0.9171, 0.103, 0.7568], ["O", "1a", 0.9518, 0.7892, 0.6004], ["O", "1a", 0.9623, 0.3586, 0.176]], "relaxed_in": "r²SCAN+U (U = 2.5 eV on Fe and 1 eV on V)", "starting_structure": "a calculated one from the Alexandria database"}, "ground_state": {"method": "r²SCAN+U", "program": "our DFT code", "energy_above_hull_meV_per_atom": 41, "magnetic_order": "ferrimagnetic", "kind_of_order_is_decided_in_this_method": false}, "notes_on_the_results": {"notes": ["The remaining notes are on the crystal's structure and ground state.", "The crystal's relaxation began in space group R3 with 36 atoms in the primitive cell, and didn't keep that symmetry.", "Another structure of this formula, one from the Materials Project in space group P1 too but with its atoms arranged differently, lies 22 meV per atom below the crystal.", "The magnetic order is undecided, since the lowest states are too close to rank with confidence."]}, "run_times": {"this_property": ["Our DFT code, r²SCAN+U single point with Bader charges (36 atoms, 144 k-points, spin-polarised): 3.7 min on 16 vCPUs (AMD EPYC)."]}}